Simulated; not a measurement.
{"formula": "Fe2Ni", "space_group": "P-3m1", "property": "plasma frequency and Fermi velocity", "method": {"name": "r²SCAN", "program": "The DFT code and BoltzTraP2 26.3.1", "known_error": "In our tests on 28 metals, its plasma frequencies missed the measured ones by 13% in the median and were mostly too high, most of all in the magnets Fe and FeSn, at 1.7 and 2.6 times the measured."}, "notes": ["BoltzTraP2 interpolated the bands from 619 irreducible k-points. The sums over the Fermi surface are at 300 K, without spin–orbit coupling. The plasma frequency is Drude's, unscreened. All electrons are taken to have one mean free path λ, which isn't calculated. Correlations that make electrons heavier are left out.", "These are the figures of the magnetic order that is given, and can change much with that order.", "The remaining notes are on the crystal's structure and ground state.", "r²SCAN puts the magnetic metals Cr, Fe and Co too low in energy beside many of their compounds, so one that has been made can seem unstable, most of all where that element is among its competing phases.", "r²SCAN can give a metal moments that are too large, or that the real one lacks, and can choose the wrong order."], "structure": {"cell": {"a": 4.018, "c": 2.459}, "sites": [["Fe", "2d", "1/3", "2/3", 0.3356], ["Ni", "1a", 0, 0, 0]], "relaxed_in": "r²SCAN", "starting_structure": "a calculated one from the Alexandria database"}, "values": {"plasma_frequency_eV": 7.01, "rms_fermi_velocity_1e5_m_per_s": 4.63, "resistivity_times_mean_free_path_1e-16_ohm_m2": 6.64, "lowest_plasma_frequency_eV": 6.83, "highest_plasma_frequency_eV": 7.37, "resistivity_times_mean_free_path_along_best_axis_1e-16_ohm_m2": 5.66, "resistivity_times_mean_free_path_along_worst_axis_1e-16_ohm_m2": 7.27, "spin_polarisation_of_current_percent": 57}, "ground_state": {"method": "r²SCAN", "program": "dft", "energy_above_hull_meV_per_atom": 81, "magnetic_order": "ferromagnetic"}, "notes_on_the_results": {"notes": ["The plasma frequency is 6.83 eV in the ab plane and 7.37 along c, with a root mean square of 7.01.", "The resistivity times λ is 7.27 × 10⁻¹⁶ Ω m² in the ab plane and 5.66 along c, with a harmonic mean of 6.64.", "The mean plasma frequency is 6.20 eV for the majority spin and 3.27 eV for the minority spin, which add in squares. In these sums the two spins have 0.14 and 0.87 states per eV and atom, with root-mean-square velocities of 11.1 and 2.32 × 10⁵ m/s. With one relaxation time, the current's spin polarisation is 57%, in favour of the majority spin.", "The remaining notes are on the crystal's structure and ground state.", "Another structure of this formula, one from Alexandria in space group Cmcm, lies 43 meV per atom below the crystal."]}, "run_times": {"this_property": ["r²SCAN single point with band energies (3 atoms, 6,561 k-points, bands at 255 k-points, spin-polarised): 75 s on 4 vCPUs (Intel Xeon).", "r²SCAN single point with band energies, 2 runs (3 atoms, 6,561 k-points, spin-polarised): 7 s (bands at 320 k-points) and 16 s (bands at 619 k-points) on 16 vCPUs.", "BoltzTraP2, band interpolation and Boltzmann transport, 2 runs (3 atoms, 7 bands): 15 s (255 irreducible k-points) and 16 s (619 irreducible k-points) on 4 vCPUs (AMD EPYC).", "Together these used 13 vCPU-minutes."]}}